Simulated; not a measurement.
{"formula": "Pt7Ag4", "space_group": "C2/m", "property": "orbital make-up of the electronic states", "method": {"name": "r²SCAN, with Löwdin's projections of the states", "program": "our DFT code", "known_error": "In our tests on 61 crystals, our DFT code and VASP agreed within 0.05 eV on a centre and 1 point on a share nine times in ten, but another choice of orbitals often changes a share by 10 to 60% of itself, and typically moves a centre by 0.1 eV, or by 0.3 for an early metal's d and 0.7 for a metal's p."}, "notes": ["Our DFT code projects the states on free atoms' orbitals, made orthogonal by Löwdin's method, and our own script averages over energy, so counts and shares are approximate.", "A shell's centre is the mean energy of the middle 80% of its filled states, over all its element's atoms, and its marks are the means around their 10% and 90% points. Its count includes its share of the bonds, so a formally empty shell has one too.", "Energies are from the Fermi level, and states are counted down to −12 eV. A shell may have gaps between its marks, so its centre is a mean and needn't be a level. Weight in a distant band can pull a mark far out, and the centre too.", "Densities of states are of both spins, and are converged to about 5%, except beside narrow peaks and in dips. Those at the Fermi level are averaged over about 0.1 eV, so beside a steep edge they take in its tail.", "The rest of the states lies in shells that aren't named, such as most elements' outer s, or in no orbital, as between the atoms. Most metals' empty p shells aren't projected on, so their neighbours' counts and shares take in part of that weight.", "These states are calculated without spin–orbit coupling, which would split Pt 5d."], "structure": {"cell": {"a": 18.634, "b": 2.774, "c": 7.003, "beta": 105.44}, "sites": [["Pt", "2a", 0, 0, 0], ["Pt", "4i", 0.0813, 0, 0.7084], ["Pt", "4i", 0.1841, 0, 0.4504], ["Pt", "4i", 0.4485, 0, 0.6465], ["Ag", "4i", 0.2777, 0, 0.1867], ["Ag", "4i", 0.3618, 0, 0.9218]], "relaxed_in": "r²SCAN", "starting_structure": "a calculated one from the Alexandria database"}, "values": {"filled_shells": {"Pt 5d": {"electrons_per_atom": 9.0, "centre_eV": -3.05, "lower_mark_eV": -5.8, "upper_mark_eV": -0.7}, "Ag 4d": {"electrons_per_atom": 9.8, "centre_eV": -4.46, "lower_mark_eV": -6.0, "upper_mark_eV": -2.4}}, "states_at_the_fermi_level_per_eV_per_atom": 0.74, "mean_states_per_eV_per_atom_in_ranges_from_the_fermi_level": {"−1.5 to 0 eV": 1.16, "−0.3 to 0 eV": 0.78, "0 to 0.3 eV": 0.69, "0 to 1.5 eV": 0.4}, "shares_at_the_fermi_level_percent": {"Pt 5d": 86, "Ag 4d": 3, "the rest": 11}, "states_at_the_fermi_level_per_eV_per_atom_of_its_element": {"Pt 5d": 0.99, "Ag 4d": 0.064}}, "ground_state": {"method": "r²SCAN", "program": "our DFT code", "energy_above_hull_meV_per_atom": 26, "magnetic_order": "none"}, "notes_on_the_results": {"notes": ["Within 1.5 eV of the Fermi level the density of states, per eV and atom and averaged over about 0.1 eV, is highest (1.55) at −1.00 eV. Within 1.5 eV of the Fermi level it is lowest (0.27) at the upper end of that range."]}, "run_times": {"this_property": ["Our DFT code, r²SCAN single point with density of states (11 atoms, 1,014 k-points, 5,760-point k-mesh for the density of states): 2.1 min on 16 vCPUs (AMD EPYC)."]}}